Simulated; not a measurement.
{"formula": "Sr5Ga6O14", "space_group": "P2_1/c", "property": "point defect", "of": {"defect": "interstitial H"}, "method": {"name": "r²SCAN supercell at one k-point, searched from several starting structures in PBEsol, corrected for its size, and set against HSE06's band edges", "program": "VASP 6.6.1, with our DFT code for the band edges and the permittivity, and pydefect 0.10.1 for the correction", "known_error": "Hydrogen's levels were 0.07 eV from measured ones on average in eight semiconductors, though in wide gaps it came out deep where a shallow state is also seen; formation energies were 0.5 eV off for Schottky and Frenkel pairs, nearly all in halides, and a like calculation of neutral oxygen vacancies was 0.8 eV off."}, "notes": ["Charges from +1 to −1 were calculated, in a supercell of 100 atoms whose images lie 11.6 Å apart. There, at one mean-value k-point, away from Γ, VASP relaxed eleven defect structures with PBEsol, and then, with r²SCAN, the best at each charge that the defect held. A relaxation stops, often at its first step in the second functional, once it is predicted to gain under 4 meV more in the first or 8 meV in the second, and that gain is counted. One that runs out of steps may have up to 50 meV left. The size correction (after Kumagai and Oba) uses a static permittivity of 8.2 to 12.2 by axis.", "Only its likeliest places were calculated, so a lower one may have been missed. Only the nearest neighbours are listed, so longer bonds may be left out. HSE06 often makes so wide a gap too narrow, by a few tenths of an eV or, in the widest, by over 2 eV, so levels may lie further from one edge or both than is given, and one just inside the true gap may be missed. The edges' error also passes into the formation energies of charged states, and of those with a shallow or localised carrier.", "The remaining notes are on the crystal's structure and ground state.", "The measured crystal that matches it was made under high pressure, and may be only metastable at normal pressure.", "The gap in r²SCAN is typically 20 to 30% too narrow, by our tests."], "caution": "Some of these results are doubtful; see the notes after them.", "structure": {"cell": {"a": 8.156, "b": 8.191, "c": 10.894, "beta": 92.33}, "sites": [["Sr", "2a", 0, 0, 0], ["Sr", "4e", 0.1593, 0.09, 0.469], ["Sr", "4e", 0.4083, 0.7477, 0.0026], ["Ga", "4e", 0.1043, 0.7287, 0.7394], ["Ga", "4e", 0.2688, 0.0862, 0.753], ["Ga", "4e", 0.3867, 0.0598, 0.2122], ["O", "4e", 0.1015, 0.1816, 0.8377], ["O", "4e", 0.1058, 0.7208, 0.9056], ["O", "4e", 0.1633, 0.5774, 0.1618], ["O", "4e", 0.228, 0.5819, 0.6515], ["O", "4e", 0.3369, 0.2381, 0.6387], ["O", "4e", 0.4133, 0.0586, 0.3771], ["O", "4e", 0.4243, 0.0104, 0.8654]], "relaxed_in": "r²SCAN", "starting_structure": "a measured one from the Crystallography Open Database"}, "values": {"host_band_gap_eV": 4.76, "stable_charges": [1, -1], "transition_levels": [{"charges": "+1/-1", "above_valence_band_eV": 3.63, "below_conduction_band_eV": 1.13}], "formation_energy_with_fermi_level_at_valence_band_top_eV": {"+1": -1.77, "-1": 5.5}, "formation_energy_with_fermi_level_in_mid_gap_eV": 0.61, "growth_for_these_energies": {"favours_the_defect": "most", "chemical_potentials_from_elements_at_0_K_eV": {"H": -0.71}, "in_equilibrium_with": ["H₂ gas at 1000 K and 1 bar"]}}, "ground_state": {"method": "r²SCAN", "program": "our DFT code", "energy_above_hull_meV_per_atom": 4, "magnetic_order": "none"}, "notes_on_the_results": {"notes": ["Aligned by the mean electrostatic potential, HSE06's valence-band top lies 0.77 eV below r²SCAN's, and its conduction-band bottom 0.31 eV above r²SCAN's, whose gap is 3.68 eV with the supercell's settings. Unless it is said below, a deep level stays put while those edges move, so its depth changes by that edge's shift.", "The level (+1/−1) takes more than one electron at once (negative U), and there the charge 0 lies 0.70 eV higher with its electron self-trapped (and its self-interaction taken out).", "At a charge of +1, it has 2 O at 1.16 to 1.32 Å. At a charge of −1, it has 1 Ga at 1.76 Å and 1 Sr at 2.45 Å.", "These further numbers aren't settled. The distortion that traps the electron costs 1.85 eV, so that its light would peak at 2.48 eV.", "With the Fermi level at the valence-band top, the formation energy is 2.56 eV at a charge of 0. By these runs that charge is never stable.", "H₂ is taken as no richer than at 1000 K and 1 bar, and all else is at 0 K. Steam and hydrogen's other gaseous compounds are counted only as solids at 0 K, so in a crystal that hydrogen reduces easily the true formation energy is higher. With the Fermi level less than 1.77 eV above the valence-band top its energy is below zero, so it would form until it had pushed the Fermi level back."]}, "run_times": {"this_property": ["Our DFT code, r²SCAN single point (50 atoms, 18 k-points): 12 s on 16 vCPUs (AMD EPYC).", "Our DFT code, HSE06 single point with band energies (50 atoms, 8 k-points, bands at 1 k-point): 2.8 min on 32 vCPUs (AMD EPYC).", "Our DFT code, r²SCAN single point with band energies (50 atoms, 36 k-points, bands at 4 k-points): 19 s on 16 vCPUs (AMD EPYC).", "Our DFT code, r²SCAN DFPT Γ-point phonons, permittivity and Born charges with their ground state (50 atoms, 18 k-points, further k-points of its own for the field's response): 5.1 min on 16 vCPUs (AMD EPYC).", "pydefect, finite-size charge corrections, 14 runs: 2 to 3 s each on 4 vCPUs, summing to 29 s.", "Its runs, timed or not, include those on the perfect crystal, and any on an element, but not those behind its hull of competing phases."]}}